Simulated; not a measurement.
{"material": "amorphous SiO₂/largely crystalline HfO₂ with an oxide layer of 75% Ta and 25% Ce", "family": "dipole layers between amorphous silica and largely crystalline hafnia", "design": {"dopant": "Ce", "codopant": "Ta", "share": 75}, "added_cations_1e14_per_cm2": {"Ce": 1.81, "Ta": 5.44}, "method": "Learned potentials made this structure. NEP89 quenched the two films, and PET-MAD relaxed them, and then, with every mass set to 25 u, melted the middle of the stack at 5000 K, held it at 3200 K for 4.5 ps, cooled it to 1400 K in 9 ps and then to 100 K, and relaxed it. r²SCAN at 500 eV (PAW, Γ point, dipole correction) then relaxed it for up to 12 steps, towards 0.12 eV/Å. Atoms tagged 0 stayed where the potentials put them, and those tagged 2 moved as one body. The undoped stacks' and crystalline oxides' values were calculated beforehand in the DFT code, with the same PAW files. A threshold shift is the vacuum step of a blank, which is the same stack with a layer of HfO₂, less this stack's.", "check_against_measurements": "This method missed its check: for six elements, differences between mean shifts were 0.32 V off, where 0.25 was allowed and predicting no change gives 0.44. That supports a large change's direction, and not its size. The other quantities are unchecked. No measured shift was compared for Ce.", "limits": "There is no silicon channel, gate metal or fixed charge, and the layer was put at the interface by hand. The potentials have no explicit long-range electrostatics. PET-MAD's energies favour large dipoles more than r²SCAN's do, so it probably exaggerates differences between layers. The slab's free faces can set its gap. The melt's height is fixed by an assumed volume for each oxide, which the added thickness mostly repeats.", "note": "This is one small glass. Its step scatters from glass to glass by 0.6 to 1.2 V, depending on the layer, so only the mean of many is a prediction. A state's shares are as the DFT code divides it among the atoms, and another division would give other shares.", "zero_of_the_shifts": "The blank only adds HfO₂ to HfO₂, which should shift nothing, yet its vacuum step lies 0.26 ± 0.05 V from that of the stack with no layer, for an unknown cause. So the zero of these shifts is unsure by about that much, and those from the blank were mostly more negative than the measured ones.", "threshold_shift_of_all_cells_V": {"mean": -0.377, "standard_error": 0.063, "cells": 125, "mean_from_the_stack_with_no_layer": -0.113}, "r2SCAN": {"vacuum_step_hafnia_less_silica_eV": -0.83, "slab_gap_eV": 0.364, "highest_filled_state_shares": {"O": 0.96, "Si": 0.0, "Hf": 0.04, "Ce": 0.0, "Ta": 0.0}, "lowest_empty_state_shares": {"O": 0.03, "Si": 0.0, "Hf": 0.0, "Ce": 0.96, "Ta": 0.0}, "threshold_shift_V": -1.094, "largest_force_left_eV_per_angstrom": 0.074, "dopants": {"Ce": {"effective_coordination_number": 3.31, "oxygen_bond_angstrom": 2.134, "share_of_its_oxygens_on_Si": 0.29, "share_of_its_oxygens_on_Hf": 0.43}, "Ta": {"effective_coordination_number": 4.74, "oxygen_bond_angstrom": 1.923, "share_of_its_oxygens_on_Si": 0.26, "share_of_its_oxygens_on_Hf": 0.59}}, "Si_O_Si_bridges": 40, "oxygens_on_one_Si": 16, "O_O_bonds": 0}, "structure_from_the_learned_potentials": {"cell_angstrom": [10.5, 10.5, 30.0], "elements": "O O O O O Si O Si O O O O Si O Si O Si O Si O O O O Si O Si Si Si O Si O O O Si O Si Si O Si Si O O Si O O Si O Si O O O O O O O Si Si O O O O Si O O O O O O Si O O Si O O O O Hf O Hf Hf Hf Hf O O O O O O O Hf O O O O O O Hf O Hf Hf O O O O O O Hf O O O O Hf O Hf O O O Hf O Hf O O O O Hf O O O O O Hf Hf Hf O O Hf Hf O O Hf O Hf Hf Hf O O O O O Ce Ce O Ta O Ta Ta O O O O O O Ta O Ta O Ta O O O O", "tags": "111010001010100110011111111010010001111111010010001100111010000001000010112111222221212221211121221211112122112121212222221122122212111112112112111111111111111111111111111", "positions_angstrom": [[4.269, 1.872, 10.457], [2.313, 7.823, 10.101], [6.48, 7.993, 11.805], [7.817, 4.798, 8.134], [1.022, 4.559, 11.779], [1.522, 1.25, 6.383], [5.402, 3.393, 7.877], [4.64, 0.647, 6.514], [9.399, 9.596, 11.456], [2.52, 8.545, 5.563], [4.131, 4.47, 9.938], [1.077, 5.396, 6.864], [4.388, 0.472, 9.614], [9.558, 6.74, 8.095], [8.636, 4.002, 6.978], [9.533, 0.998, 9.535], [2.428, 7.987, 11.716], [3.071, 0.876, 6.269], [10.462, 2.067, 8.737], [8.927, 7.485, 12.511], [2.238, 7.347, 15.777], [7.698, 6.556, 10.16], [9.976, 5.513, 13.752], [8.382, 5.256, 14.038], [9.114, 3.477, 11.645], [3.201, 0.27, 16.383], [0.927, 5.482, 13.071], [1.106, 8.886, 6.28], [7.323, 5.63, 12.744], [4.436, 5.568, 5.882], [0.708, 10.421, 5.82], [0.653, 2.946, 9.89], [4.964, 9.688, 5.881], [10.241, 6.297, 6.676], [1.336, 2.779, 5.778], [9.084, 9.045, 12.97], [4.664, 3.366, 11.017], [8.025, 1.181, 11.692], [5.165, 8.9, 11.856], [9.45, 0.672, 11.131], [4.153, 4.024, 12.41], [9.822, 5.175, 9.912], [2.011, 4.146, 6.41], [0.193, 1.179, 12.051], [1.316, 8.785, 7.907], [4.153, 4.334, 8.362], [4.022, 7.658, 11.992], [5.995, 3.208, 6.353], [0.04, 7.7, 5.898], [4.352, 5.691, 7.503], [8.082, 3.68, 14.102], [6.316, 6.721, 18.181], [7.597, 3.036, 6.247], [9.241, 5.176, 6.008], [2.941, 10.275, 9.375], [10.373, 3.994, 10.823], [7.629, 6.906, 11.739], [9.753, 3.099, 7.719], [2.138, 9.47, 12.23], [5.626, 4.54, 5.488], [3.855, 8.33, 7.802], [4.02, 8.399, 6.172], [4.667, 7.1, 5.436], [5.421, 1.825, 5.749], [1.115, 1.322, 7.928], [5.154, 9.836, 10.514], [2.792, 3.655, 7.763], [5.012, 0.698, 8.099], [2.661, 8.774, 8.824], [3.067, 4.83, 5.368], [8.518, 5.367, 18.548], [8.626, 5.834, 9.064], [9.695, 2.919, 16.932], [0.904, 1.119, 18.435], [2.249, 2.061, 24.631], [2.835, 1.761, 13.492], [0.519, 4.774, 20.479], [5.452, 0.938, 21.003], [7.498, 8.459, 24.204], [2.247, 5.873, 23.108], [0.498, 8.46, 24.206], [0.499, 3.209, 24.206], [7.499, 6.986, 22.816], [9.348, 0.762, 20.986], [0.498, 9.711, 22.621], [8.495, 8.163, 16.904], [0.499, 1.738, 22.816], [5.749, 7.314, 24.63], [0.499, 4.46, 22.623], [3.832, 2.629, 20.784], [9.246, 9.753, 24.577], [5.662, 6.186, 20.904], [3.437, 6.146, 18.167], [0.769, 5.882, 18.783], [9.247, 2.061, 24.63], [9.824, 10.422, 16.427], [3.999, 8.459, 24.207], [7.497, 1.736, 22.816], [9.7, 7.209, 18.273], [5.748, 5.872, 23.108], [7.837, 9.625, 13.766], [4.159, 1.866, 18.963], [8.408, 1.17, 18.513], [6.446, 3.625, 17.428], [2.248, 7.312, 24.632], [8.408, 7.923, 19.643], [5.747, 0.623, 23.105], [9.248, 7.312, 24.631], [6.328, 10.199, 18.93], [5.226, 6.486, 15.365], [3.996, 4.459, 22.625], [0.63, 1.539, 20.304], [7.498, 9.71, 22.62], [1.361, 0.368, 13.385], [3.996, 9.709, 22.623], [4.02, 8.264, 19.94], [2.246, 9.754, 24.58], [2.247, 0.624, 23.106], [0.498, 6.987, 22.817], [9.248, 0.624, 23.105], [5.748, 2.063, 24.631], [5.747, 4.504, 24.582], [7.23, 2.921, 20.013], [9.306, 5.736, 21.002], [7.498, 3.208, 24.206], [3.998, 1.737, 22.817], [1.898, 3.2, 20.679], [3.998, 6.985, 22.82], [7.496, 4.46, 22.623], [2.245, 4.504, 24.583], [7.743, 10.157, 17.296], [9.248, 5.873, 23.107], [7.528, 6.284, 20.076], [10.047, 3.225, 19.728], [2.34, 5.95, 20.937], [6.182, 0.138, 14.519], [4.358, 10.236, 19.526], [9.248, 4.502, 24.579], [2.541, 0.774, 20.856], [8.243, 3.326, 18.327], [5.748, 9.754, 24.579], [0.537, 8.568, 15.913], [7.433, 1.022, 20.292], [3.998, 3.208, 24.207], [6.247, 8.976, 16.179], [7.882, 6.086, 15.318], [1.93, 10.109, 15.508], [0.705, 2.003, 14.816], [2.068, 4.282, 16.61], [4.319, 5.657, 13.74], [4.464, 3.617, 17.606], [4.996, 9.717, 13.181], [7.453, 2.804, 12.462], [7.265, 0.938, 16.021], [1.792, 6.036, 17.066], [6.703, 7.182, 16.434], [1.629, 6.898, 12.643], [0.614, 8.538, 17.888], [2.008, 4.781, 14.087], [10.431, 9.235, 13.934], [3.431, 10.038, 17.785], [2.544, 1.834, 16.52], [3.933, 6.401, 20.015], [6.237, 1.842, 13.478], [2.525, 3.012, 14.811], [4.218, 3.734, 15.199], [0.291, 1.5, 16.678], [4.507, 0.551, 15.562], [10.496, 6.537, 16.412], [4.3, 4.318, 19.74], [6.284, 3.447, 11.122]]}, "structure_after_r2SCAN": {"cell_angstrom": [10.5, 10.5, 30.0], "elements": "O O O O O Si O Si O O O O Si O Si O Si O Si O O O O Si O Si Si Si O Si O O O Si O Si Si O Si Si O O Si O O Si O Si O O O O O O O Si Si O O O O Si O O O O O O Si O O Si O O O O Hf O Hf Hf Hf Hf O O O O O O O Hf O O O O O O Hf O Hf Hf O O O O O O Hf O O O O Hf O Hf O O O Hf O Hf O O O O Hf O O O O O Hf Hf Hf O O Hf Hf O O Hf O Hf Hf Hf O O O O O Ce Ce O Ta O Ta Ta O O O O O O Ta O Ta O Ta O O O O", "tags": "111010001010100110011111111010010001111111010010001100111010000001000010112111222221212221211121221211112122112121212222221122122212111112112112111111111111111111111111111", "positions_angstrom": [[4.387, 1.838, 10.472], [2.327, 7.811, 10.094], [6.516, 7.905, 11.918], [7.817, 4.798, 8.134], [1.136, 4.636, 11.683], [1.522, 1.25, 6.383], [5.402, 3.393, 7.877], [4.64, 0.647, 6.514], [9.504, 9.591, 11.439], [2.52, 8.545, 5.563], [4.19, 4.435, 9.942], [1.077, 5.396, 6.864], [4.443, 0.438, 9.621], [9.558, 6.74, 8.095], [8.636, 4.002, 6.978], [9.548, 1.009, 9.551], [2.492, 8.0, 11.699], [3.071, 0.876, 6.269], [10.462, 2.067, 8.737], [9.027, 7.476, 12.503], [2.427, 7.411, 15.685], [7.725, 6.588, 10.163], [10.128, 5.473, 13.743], [8.535, 5.232, 14.04], [9.268, 3.455, 11.701], [3.374, 0.352, 16.362], [1.058, 5.491, 13.021], [1.106, 8.886, 6.28], [7.476, 5.569, 12.725], [4.436, 5.568, 5.882], [0.708, 10.421, 5.82], [0.698, 2.954, 9.857], [4.964, 9.688, 5.881], [10.241, 6.297, 6.676], [1.336, 2.779, 5.778], [9.211, 9.042, 12.954], [4.822, 3.34, 10.977], [8.149, 1.181, 11.77], [5.238, 8.875, 11.855], [9.546, 0.674, 11.145], [4.385, 4.03, 12.394], [9.801, 5.155, 9.916], [2.011, 4.146, 6.41], [0.331, 1.171, 12.008], [1.316, 8.785, 7.907], [4.153, 4.334, 8.362], [4.082, 7.647, 11.962], [5.995, 3.208, 6.353], [0.04, 7.7, 5.898], [4.352, 5.691, 7.503], [8.195, 3.667, 14.132], [6.43, 6.728, 18.125], [7.597, 3.036, 6.247], [9.241, 5.176, 6.008], [2.98, 10.26, 9.404], [10.454, 4.01, 10.803], [7.721, 6.888, 11.753], [9.753, 3.099, 7.719], [2.258, 9.492, 12.207], [5.626, 4.54, 5.488], [3.855, 8.33, 7.802], [4.02, 8.399, 6.172], [4.667, 7.1, 5.436], [5.421, 1.825, 5.749], [1.115, 1.322, 7.928], [5.23, 9.777, 10.49], [2.792, 3.655, 7.763], [5.012, 0.698, 8.099], [2.661, 8.774, 8.824], [3.067, 4.83, 5.368], [8.73, 5.476, 18.491], [8.626, 5.834, 9.064], [9.945, 3.026, 16.849], [1.094, 1.205, 18.377], [2.525, 2.259, 24.547], [3.005, 1.796, 13.411], [0.804, 4.9, 20.415], [5.699, 1.142, 20.918], [7.774, 8.656, 24.12], [2.523, 6.07, 23.024], [0.774, 8.657, 24.122], [0.775, 3.406, 24.122], [7.775, 7.183, 22.732], [9.606, 0.938, 20.899], [0.774, 9.908, 22.537], [8.64, 8.217, 16.901], [0.775, 1.935, 22.732], [6.025, 7.511, 24.546], [0.775, 4.658, 22.539], [4.121, 2.797, 20.703], [9.522, 9.95, 24.493], [5.908, 6.338, 20.855], [3.624, 6.25, 18.08], [0.992, 5.986, 18.709], [9.523, 2.259, 24.546], [9.979, 10.498, 16.356], [4.275, 8.656, 24.123], [7.773, 1.934, 22.732], [9.922, 7.313, 18.273], [6.024, 6.07, 23.024], [7.956, 9.606, 13.745], [4.428, 2.041, 18.851], [8.612, 1.277, 18.416], [6.742, 3.727, 17.285], [2.524, 7.51, 24.548], [8.553, 8.01, 19.587], [6.023, 0.821, 23.021], [9.524, 7.509, 24.547], [6.53, 10.332, 18.886], [5.429, 6.489, 15.295], [4.272, 4.656, 22.541], [0.893, 1.682, 20.237], [7.774, 9.907, 22.536], [1.51, 0.411, 13.347], [4.272, 9.906, 22.538], [4.283, 8.397, 19.847], [2.522, 9.951, 24.496], [2.523, 0.821, 23.022], [0.774, 7.184, 22.733], [9.524, 0.821, 23.021], [6.024, 2.26, 24.546], [6.023, 4.702, 24.498], [7.501, 3.067, 19.929], [9.611, 5.912, 20.912], [7.774, 3.406, 24.122], [4.274, 1.934, 22.733], [2.191, 3.347, 20.584], [4.274, 7.183, 22.736], [7.772, 4.657, 22.539], [2.521, 4.701, 24.499], [7.906, 10.246, 17.246], [9.524, 6.07, 23.023], [7.778, 6.344, 20.073], [10.319, 3.359, 19.655], [2.623, 6.112, 20.829], [6.313, 0.16, 14.47], [4.562, 10.38, 19.518], [9.524, 4.699, 24.495], [2.845, 0.926, 20.75], [8.521, 3.449, 18.26], [6.024, 9.952, 24.495], [0.707, 8.641, 15.871], [7.683, 1.156, 20.212], [4.274, 3.406, 24.123], [6.382, 9.012, 16.141], [8.056, 6.123, 15.284], [2.102, 10.186, 15.492], [0.891, 2.067, 14.745], [2.274, 4.376, 16.504], [4.5, 5.662, 13.724], [4.775, 3.741, 17.534], [5.082, 9.715, 13.169], [7.565, 2.834, 12.462], [7.411, 0.979, 15.938], [2.005, 6.117, 16.988], [6.915, 7.246, 16.425], [1.688, 6.944, 12.645], [0.784, 8.675, 17.836], [2.191, 4.779, 13.971], [10.563, 9.273, 13.897], [3.618, 10.176, 17.784], [2.711, 1.916, 16.467], [4.208, 6.541, 19.907], [6.311, 1.87, 13.425], [2.706, 3.026, 14.747], [4.406, 3.829, 15.101], [0.477, 1.554, 16.624], [4.663, 0.637, 15.518], [10.673, 6.659, 16.385], [4.625, 4.47, 19.642], [6.442, 3.425, 11.029]]}, "run_times": ["melt and quench of 2 cells with the learned potential PET-MAD, 64 runs (171 atoms): 2,213 to 5,624 s each on 4 vCPUs (AMD EPYC, Intel Xeon).", "r²SCAN relaxation, 128 runs (171 atoms): 453 to 12,162 s each on 16 vCPUs (AMD EPYC, Intel Xeon).", "HSE06 single point, 4 runs (171 atoms): 829 to 1,451 s each on 16 vCPUs (Intel Xeon)."]}